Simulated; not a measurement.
{"formula": "Sc4Pt2Sn", "space_group": "P6_3/mmc", "property": "plasma frequency and Fermi velocity", "method": {"name": "r²SCAN", "program": "The DFT code and BoltzTraP2 26.3.1", "known_error": "In our tests on 28 metals, its plasma frequencies missed the measured ones by 13% in the median and were mostly too high, most of all in the magnets Fe and FeSn, at 1.7 and 2.6 times the measured."}, "notes": ["BoltzTraP2 interpolated the bands from 7462 irreducible k-points. The sums over the Fermi surface are at 300 K, without spin–orbit coupling. The plasma frequency is Drude's, unscreened. All electrons are taken to have one mean free path λ, which isn't calculated. Correlations that make electrons heavier are left out."], "structure": {"cell": {"a": 4.763, "c": 14.428}, "sites": [["Sc", "2a", 0, 0, 0], ["Sc", "2c", "1/3", "2/3", 0.25], ["Sc", "4f", "1/3", "2/3", 0.6269], ["Pt", "4f", "1/3", "2/3", 0.0582], ["Sn", "2b", 0, 0, 0.25]], "relaxed_in": "r²SCAN", "starting_structure": "a calculated one from the Alexandria database"}, "values": {"plasma_frequency_eV": 2.14, "rms_fermi_velocity_1e5_m_per_s": 3.03, "resistivity_times_mean_free_path_1e-16_ohm_m2": 35.7, "lowest_plasma_frequency_eV": 1.98, "highest_plasma_frequency_eV": 2.41, "resistivity_times_mean_free_path_along_best_axis_1e-16_ohm_m2": 29.6, "resistivity_times_mean_free_path_along_worst_axis_1e-16_ohm_m2": 39.8}, "ground_state": {"method": "r²SCAN", "program": "dft", "energy_above_hull_meV_per_atom": 83, "magnetic_order": "none"}, "notes_on_the_results": {"notes": ["The plasma frequency is 1.98 eV in the ab plane and 2.41 along c, with a root mean square of 2.14. On their own k-mesh, these sums have 0.39 states per eV and atom at the Fermi level.", "The resistivity times λ is 39.8 × 10⁻¹⁶ Ω m² in the ab plane and 29.6 along c, with a harmonic mean of 35.7."]}, "run_times": {"this_property": ["r²SCAN single point with band energies, 21 runs (14 atoms, 192 k-points): from 11 s (bands at 42 k-points) to 2.0 min (bands at 1,066 k-points) on 16 vCPUs (Intel Xeon), summing to 18 min.", "BoltzTraP2, band interpolation and Boltzmann transport, 6 runs (14 atoms, 7 bands): from 3 s (42 irreducible k-points) to 67 s (2,710 irreducible k-points) on 4 vCPUs (Intel Xeon), summing to 93 s.", "BoltzTraP2, band interpolation and Boltzmann transport (14 atoms, 7 bands, 7,462 irreducible k-points): 5.9 min on 32 vCPUs (AMD EPYC).", "Together these used 8.1 vCPU-hours."]}}